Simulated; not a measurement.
{"formula": "Zn2V2O7", "space_group": "C2/m", "property": "core-level shift in X-ray photoemission", "of": {"line": "Zn 2p", "reference": "zinc, in space group 194"}, "method": {"name": "r²SCAN without spin–orbit coupling, with a core electron taken out of one atom in a supercell of 55 atoms, and the valence electrons relaxed (ΔSCF). Our own script subtracts the reference crystal's result", "program": "VASP 6.6.1, with our DFT code and pydefect 0.10.1 for a charged supercell's images", "known_error": "In our tests on 16 lines of oxides with a gap, 11 shifts were 0.4 to 1.5 eV above the measured ones, by 1.1 on average, and the others, which were Ti's and those of the narrow-gap Bi₂O₂Se, were up to 0.8 below them."}, "notes": ["The hole leaves the supercell charged. The screening part includes a correction of +0.49 eV for its periodic images, with the electrons' permittivity of 4.7 to 5.1 that our DFT code gives in r²SCAN.", "Counted from the valence band's top, as the known error's measurements of such crystals are too, a shift tells as much of that top as of the atom's charge. Counted from the Fermi level, as most spectra are, the line would lie higher by up to that top's real distance from the conduction band. The top is r²SCAN's, whose error differs between kinds of state, so a small shift between two crystals with unlike tops may be the functional's.", "A positive shift is a higher binding energy than the reference's. The initial-state part is from the level's depth in the ground state, and the screening part is positive where the hole is screened less well than in the reference. Satellites, vibrations and surfaces are left out.", "The level's depth is from the crystal's own cell, and the screening part from two runs of the supercell with the same settings, with the hole and without. There the hole's atom is a species of its own, and the others may have softer PAW files.", "The reference was calculated at its measured structure.", "The remaining notes are on the crystal's structure and ground state.", "In our tests on thirteen oxides of pentavalent V, the gap in r²SCAN was from 13% narrower than the measured one to 30% wider, and more often wider."], "structure": {"cell": {"a": 6.577, "b": 8.435, "c": 4.98, "beta": 105.4}, "sites": [["Zn", "4g", 0, 0.3146, 0], ["V", "4i", 0.2352, 0, 0.4004], ["O", "2c", 0, 0, 0.5], ["O", "4i", 0.4223, 0, 0.7234], ["O", "8j", 0.2223, 0.1672, 0.2091]], "relaxed_in": "r²SCAN", "starting_structure": "a calculated one from the Materials Project"}, "values": {"binding_energy_from_the_valence_band_top_eV": 1019.49, "binding_energy_shift_eV": -2.31, "initial_state_part_eV": -4.2, "screening_part_eV": 1.88, "counted_from": "the valence band's top", "reference_counted_from": "the Fermi level"}, "ground_state": {"method": "r²SCAN", "program": "our DFT code", "energy_above_hull_meV_per_atom": 23, "magnetic_order": "none"}, "notes_on_the_results": {"notes": ["The remaining notes are on the crystal's structure and ground state.", "The crystal lies 23 meV per atom above another structure of this formula, one from the Materials Project in space group C2/c."]}, "run_times": {"this_property": ["Our DFT code, r²SCAN DFPT permittivity and Born charges with their ground state (11 atoms, 144 k-points, 288-point k-mesh for the field's response in a reduced basis): 3.3 min on 16 vCPUs (AMD EPYC).", "pydefect, image-charge correction: 2 s on 4 vCPUs (AMD EPYC).", "Its runs, timed or not, include those on its reference."]}}